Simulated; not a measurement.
{"formula": "BiTe2", "space_group": "C2/m", "property": "surface energy and band edges", "of": {"face": "(0 0 1)", "terminations": ["Te, with Bi at 0.69 Å beneath it as cut", "Te, with Bi at 0.85 Å beneath it as cut"]}, "method": {"name": "r²SCAN+rVV10 on a slab, with HSE06 for the band edges that are marked so", "program": "dft", "known_error": "In our tests on ten faces, ionisation energies were on average 0.4 eV off in HSE06 and 0.8 in r²SCAN, and up to 1.1 and 1.7 too low (MgO), and seven faces' affinities 0.3 and 0.4 eV off on average, and up to 0.9 and 1.2; the surface energy is untested."}, "notes": ["Layers, chains or molecules can stay where the learned potential left them, with forces under the limit, so the outer atoms' moves are unsure.", "The cut breaks no bond between nearest neighbours.", "The slab's two sides differ, so its energy and stress are their means, and any pair of numbers is in the order of the terminations.", "The slab is bare and stoichiometric. A learned potential (PET-OMat) chose its cut and starting positions, from which r²SCAN+rVV10 relaxed it, with its middle held. A reconstruction may have been missed.", "The remaining notes are on the crystal's structure and ground state.", "Without spin–orbit coupling, the gap in r²SCAN+rVV10 of a compound of Pb, Bi or Po can be far wider than the real one, as it is in PbTe and Bi₂Te₃.", "With spin–orbit coupling a gap in r²SCAN+rVV10 is usually too narrow, so it needn't be nearer the real one than the gap without."], "caution": "Some of these results are doubtful; see the notes after them.", "structure": {"cell": {"a": 18.362, "b": 4.422, "c": 13.193, "beta": 128.14}, "sites": [["Bi", "4i", 0.1164, 0, 0.4045], ["Bi", "4i", 0.1969, 0, 0.0854], ["Te", "4i", 0.1542, 0, 0.8325], ["Te", "4i", 0.2954, 0, 0.6616], ["Te", "4i", 0.4082, 0, 0.4494], ["Te", "4i", 0.4624, 0, 0.0645]], "relaxed_in": "r²SCAN+rVV10", "starting_structure": "a guess, made by putting other elements into another crystal's structure, and relaxing or resizing it with learned potentials", "slab": {"atoms": 36, "thickness_A": 31.1, "surface_cell": {"a": 4.42, "b": 9.44, "gamma": 103.5}}}, "values": {"mean_surface_energy_J_per_m2": 0.22, "cleavage_energy_meV_per_A2": 27.8, "ionisation_energy_eV": [4.68, 4.63], "electron_affinity_eV": [4.18, 4.14], "ionisation_energy_hse06_eV": [4.77, 4.73], "electron_affinity_hse06_eV": [4.07, 4.03], "mean_tensile_surface_stress_averaged_over_directions_N_per_m": 0.2, "outer_atoms_move_out_from_slab_middle_A": [{"Te": 0.17}, {"Te": 0.01}]}, "ground_state": {"method": "r²SCAN+rVV10", "program": "dft", "energy_above_hull_meV_per_atom": 47, "magnetic_order": "none"}, "notes_on_the_results": {"notes": ["The values leave out spin–orbit coupling, which takes the crystal's gap from 0.50 to 0.00 eV, and can move both band edges. If it inverts the bands, the real face may have states that cross the gap.", "The remaining notes are on the crystal's structure and ground state.", "Learned potentials relaxed some other structures of this formula and put them higher, and DFT didn't calculate them, so one may still be lower."]}, "run_times": {"this_property": ["The learned potential PET-OMat, first guess at the structure, which DFT may not use (12 atoms): 7 s on 4 vCPUs (Intel Xeon).", "The learned potential PET-OMat, screening and relaxations of candidate slabs, 3 runs (at most 128 atoms): from 78 s (1 face) to 6.0 min (16 faces) on 16 vCPUs (AMD EPYC), summing to 9.4 min.", "r²SCAN+rVV10 single point, 13 runs: from 8 s (12 atoms, 84 k-points) to 3.0 min (60 atoms, 39 k-points, cell with vacuum) on 16 vCPUs (AMD EPYC), summing to 10 min.", "r²SCAN+rVV10 relaxation in a fixed cell, 7 runs (cell with vacuum): from 51 s (24 atoms, 15 k-points, 6 steps) to 3.8 min (60 atoms, 18 k-points, 9 steps) on 16 vCPUs (AMD EPYC), summing to 14 min.", "r²SCAN+rVV10 single point with band energies, 2 runs (cell with vacuum): 1.8 min (36 atoms, 21 k-points, bands at 26 k-points) and 4.3 min (96 atoms, 6 k-points, bands at 14 k-points) on 16 vCPUs (AMD EPYC).", "r²SCAN+rVV10 single point with band energies, 2 runs (12 atoms, 48 k-points, bands at 1 k-point): 14 to 15 s each on 4 vCPUs (AMD EPYC).", "HSE06 single point with band energies (12 atoms, 48 k-points, bands at 6 k-points): 30 s on 32 vCPUs (AMD EPYC).", "HSE06 single point, 3 runs (cell with vacuum): from 93 s (24 atoms, 8 k-points) to 6.2 min (60 atoms, 4 k-points) on 16 vCPUs (AMD EPYC), summing to 9.4 min.", "Together these used 14 vCPU-hours.", "These runs were for 3 cuts of its faces together."]}}